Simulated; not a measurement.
{"formula": "LiLaGe2", "space_group": "Pnma", "property": "electron–phonon coupling and superconductivity", "method": {"name": "Harmonic phonons and their coupling to the electrons by linear response in r²SCAN, without spin–orbit coupling, and then the isotropic Eliashberg equations, with an assumed μ* of 0.13, the conventional value (arXiv:cond-mat/9604124), which we take at the phonons' root mean square energy", "program": "dft", "known_error": "In our tests on 39 superconductors it gave 0.3 to 5.5 times the measured transition temperature, and typically 1.3 times, on 20 its λ was typically 1.5 times the value inferred from experiment, and a few metals that hardly superconduct, or don't, got transitions of up to 12 K."}, "notes": ["The mesh of phonons stands for a supercell 11 Å wide. The electrons' smearing of 0.4 eV, with which the phonons were calculated, can hide a weak charge-density wave. For the sums over the Fermi surface, the phonons and their coupling were interpolated onto a much denser mesh.", "A transition temperature of zero means that none was found down to 0.1 K."], "caution": "Some of these results are doubtful; see the notes after them.", "values": {"electron_phonon_coupling_lambda": 0.29, "lambda_by_the_element_that_moves": {"Li": 0.02, "La": 0.1, "Ge": 0.17}, "three_lowest_branches_share_of_lambda_percent": 8, "most_strongly_coupled_share_of_the_zone_that_gives_half_of_lambda_percent": 36, "superconducting_temperature_K": 0.0, "superconducting_temperature_at_other_mu_star_K": {"0.10": 0, "0.16": 0}, "superconducting_temperature_anisotropic_K": 0.0, "sommerfeld_coefficient_with_phonon_enhancement_mJ_per_K2_per_mol_of_formula_units": 2.8, "states_of_both_spins_at_fermi_level_per_eV_per_atom": 0.23, "plasma_energy_eV": 2.0, "root_mean_square_fermi_speed_1e6_m_per_s": 0.38, "coupling_weighted_logarithmic_mean_phonon_energy_meV": 15, "coupling_weighted_root_mean_square_phonon_energy_meV": 19, "lambda_times_mean_square_phonon_energy_meV2": 99, "phonon_energy_below_which_half_of_lambda_lies_meV": 15, "highest_phonon_energy_meV": 48}, "structure": {"cell": {"a": 7.907, "b": 4.012, "c": 10.915}, "sites": [["Li", "4c", 0.0064, 0.25, 0.1113], ["La", "4c", 0.3613, 0.25, 0.8662], ["Ge", "4c", 0.282, 0.25, 0.5706], ["Ge", "4c", 0.3394, 0.25, 0.1815]], "relaxed_in": "r²SCAN", "starting_structure": "a measured one from the Crystallography Open Database"}, "ground_state": {"method": "r²SCAN", "program": "dft", "energy_above_hull_meV_per_atom": 0, "magnetic_order": "none"}, "notes_on_the_results": {"notes": ["With an eighth of the points on the mesh for the Fermi surface, λ comes out within 1%. The full mesh's density of states is within 3% of the converged one. The phonons' own mesh wasn't refined. At q = (0, 0, 0.5), q = (0, 0.5, 0.5), q = (0.5, 0, 0), q = (0.5, 0, 0.5), q = (0.5, 0.5, 0) and q = (0.5, 0.5, 0.5) in the reciprocal axes of the cell that is given, where a distortion would double the primitive cell, the phonons are merely interpolated, so an instability there could be missed.", "The remaining notes are on the crystal's structure and ground state.", "Learned potentials relaxed some other structures of this formula and put them higher, and DFT didn't calculate them, so one may still be lower."]}, "run_times": {"this_property": ["r²SCAN single point (16 atoms, 36 k-points): 13 s on 4 vCPUs (Intel Xeon).", "r²SCAN single point (16 atoms, 270 k-points): 20 s on 16 vCPUs (Intel Xeon).", "r²SCAN relaxation (16 atoms, 120 k-points, 2 steps): 12 s on 16 vCPUs (Intel Xeon).", "r²SCAN DFPT electron–phonon coupling with its ground state, Boltzmann resistivity and Eliashberg equations (16 atoms, 108 k-points, 4-point q-mesh, 2,048-point fine k- and q-mesh): 2.2 h on 60 vCPUs (Intel Xeon).", "Together these used 130 vCPU-hours."]}}